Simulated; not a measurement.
{"formula": "In4Se3", "space_group": "Pnnm", "property": "phonon spectrum", "method": {"name": "harmonic phonons by finite displacements in r²SCAN+rVV10", "program": "The DFT code for the forces and phonopy 4.13 for the interpolation, with our own scripts for the force constants and sums", "known_error": "In our tests of r²SCAN on insulators without moments, the highest optical frequency at Γ, without any longitudinal shift, was typically 1.3% from the measured one (91 crystals) and the entropy at 298 K 1.2% (62), with nine in ten within about 6 and 4%, but one soft polar mode was 30% too low."}, "notes": ["The force constants are from frozen waves at 8 distinct wavevectors, on a superlattice that is at least 8 Å across.", "The LO–TO splitting is from Born charges and ε∞ found by perturbation theory with r²SCAN.", "The optical frequencies at Γ are without the shift of the longitudinal modes.", "On a superlattice under 10 Å across the displacements may be off by 5% or more, since it has few of the long waves on which they rest.", "The sums over the modes are given whether or not the crystal survives to each temperature, and leave out anharmonicity and thermal expansion.", "An instability between the calculated wavevectors could be missed, as could a weak one to a uniform strain.", "The Debye temperature is that of a Debye spectrum with the same mean frequency, and can lie far from the usual one, which rests on the sound waves.", "The dispersion's lines are in the reciprocal axes of the conventional cell, and run from Γ up to the wave that doubles the primitive cell. A point with * is interpolated, which is least sure for the lowest branches, and can make a real mode imaginary. At ζ = 0 the longitudinal modes have their shift for that direction. On a superlattice under 10 Å across, a low mode with * can be off by half or more, as one was in our test of HfVGe.", "Wavevectors q are in the reciprocal axes of the conventional cell."], "caution": "The crystal's structure or ground state is in some doubt; see the notes after the results.", "structure": {"cell": {"a": 12.369, "b": 15.302, "c": 4.099}, "sites": [["In", "4g", 0.0251, 0.1865, 0], ["In", "4g", 0.1048, 0.4253, 0], ["In", "4g", 0.1434, 0.0327, 0], ["In", "4g", 0.1607, 0.7099, 0], ["Se", "4g", 0.3432, 0.4241, 0], ["Se", "4g", 0.3484, 0.0957, 0], ["Se", "4g", 0.3609, 0.7704, 0]], "relaxed_in": "r²SCAN+rVV10", "starting_structure": "a calculated one from the Materials Project"}, "values": {"has_imaginary_modes": false, "highest_frequency_cm-1": 223, "optical_frequencies_at_gamma_cm-1": [27, 28, 31, 31, 31, 36, 37, 39, 39, 39, 40, 42, 42, 43, 43, 44, 44, 46, 48, 50, 51, 52, 52, 53, 54, 54, 57, 61, 63, 64, 66, 70, 71, 76, 81, 91, 93, 101, 103, 103, 109, 112, 112, 117, 117, 125, 125, 126, 126, 130, 131, 138, 138, 142, 149, 151, 151, 156, 156, 156, 158, 159, 162, 166, 171, 175, 176, 176, 176, 176, 177, 183, 184, 185, 193, 197, 204, 218, 220, 220, 221], "highest_longitudinal_frequency_at_gamma_cm-1": 223, "frequencies_at_zone_boundary_cm-1": {"q = (0, 1/2, 0)": [18, 18, 21, 21, 27, 27, 30, 30, 33, 33, 39, 39, 40, 40, 42, 42, 43, 43, 46, 46, 48, 48, 51, 51, 52, 52, 55, 55, 56, 56, 57, 57, 67, 67, 73, 73, 77, 77, 96, 96, 102, 102, 107, 107, 111, 111, 118, 118, 125, 125, 126, 126, 131, 131, 139, 139, 149, 149, 150, 150, 156, 156, 158, 158, 159, 159, 173, 173, 176, 176, 176, 176, 181, 181, 184, 184, 186, 186, 201, 201, 220, 220, 221, 221], "q = (1/2, 0, 0)": [21, 21, 21, 21, 31, 31, 33, 33, 36, 36, 37, 37, 40, 40, 44, 44, 44, 44, 45, 45, 47, 47, 49, 49, 52, 52, 52, 52, 55, 55, 61, 61, 65, 65, 73, 73, 80, 80, 86, 86, 101, 101, 107, 107, 117, 117, 120, 120, 125, 125, 126, 126, 132, 132, 139, 139, 148, 148, 150, 150, 156, 156, 159, 159, 159, 159, 174, 174, 175, 175, 176, 176, 176, 176, 182, 182, 196, 196, 201, 201, 219, 219, 221, 221], "q = (1/2, 1/2, 0)": [25, 25, 25, 25, 27, 27, 27, 27, 37, 37, 39, 39, 42, 42, 43, 43, 47, 47, 47, 47, 48, 48, 48, 48, 53, 53, 53, 53, 54, 54, 55, 55, 66, 66, 70, 70, 81, 81, 88, 88, 102, 102, 107, 107, 115, 115, 118, 118, 126, 126, 126, 126, 137, 137, 137, 137, 148, 148, 149, 149, 156, 156, 159, 159, 159, 159, 172, 172, 176, 176, 176, 176, 177, 177, 183, 183, 193, 193, 201, 201, 220, 220, 221, 221], "q = (1/2, 1/2, 1/2)": [33, 33, 40, 40, 42, 42, 44, 44, 49, 49, 49, 49, 49, 49, 53, 53, 53, 53, 55, 55, 56, 56, 59, 59, 59, 59, 63, 63, 73, 73, 78, 78, 82, 82, 84, 84, 92, 92, 94, 94, 102, 102, 114, 114, 116, 116, 117, 117, 129, 129, 129, 129, 142, 142, 145, 145, 150, 150, 153, 153, 161, 161, 161, 161, 167, 167, 167, 167, 175, 175, 176, 176, 179, 179, 180, 180, 190, 190, 196, 196, 218, 218, 218, 218], "q = (1/2, 0, 1/2)": [33, 33, 41, 41, 42, 42, 46, 46, 47, 47, 49, 49, 50, 50, 52, 52, 53, 53, 55, 55, 56, 56, 59, 59, 61, 61, 62, 62, 70, 70, 77, 77, 84, 84, 85, 85, 91, 91, 95, 95, 102, 102, 114, 114, 116, 116, 117, 117, 128, 128, 129, 129, 143, 143, 145, 145, 150, 150, 153, 153, 161, 161, 161, 161, 166, 166, 168, 168, 176, 176, 176, 176, 179, 179, 180, 180, 190, 190, 196, 196, 218, 218, 218, 218], "q = (0, 1/2, 1/2)": [35, 35, 38, 38, 43, 43, 47, 47, 47, 47, 47, 47, 52, 52, 52, 52, 54, 54, 55, 55, 56, 56, 57, 57, 59, 59, 61, 61, 72, 72, 78, 78, 81, 81, 83, 83, 93, 93, 93, 93, 106, 106, 110, 110, 114, 114, 116, 116, 127, 127, 131, 131, 142, 142, 144, 144, 154, 154, 155, 155, 160, 160, 160, 160, 165, 165, 166, 166, 176, 176, 177, 177, 178, 178, 180, 180, 190, 190, 196, 196, 218, 218, 218, 218], "q = (0, 0, 1/2)": [35, 35, 40, 40, 43, 43, 48, 48, 49, 49, 50, 50, 50, 50, 51, 51, 52, 52, 54, 54, 55, 55, 57, 57, 61, 61, 61, 61, 72, 72, 76, 76, 83, 83, 86, 86, 91, 91, 94, 94, 106, 106, 109, 109, 116, 116, 116, 116, 127, 127, 130, 130, 142, 142, 144, 144, 154, 154, 155, 155, 160, 160, 161, 161, 165, 165, 166, 166, 175, 175, 177, 177, 178, 178, 180, 180, 190, 190, 196, 196, 218, 218, 218, 218]}, "dispersion_cm-1": {"(ζ, 0, 0)": {"ζ = 0": [0, 0, 0, 27, 28, 31, 31, 31, 35, 37, 39, 39, 39, 40, 42, 43, 43, 43, 44, 44, 46, 48, 50, 51, 52, 52, 53, 54, 54, 57, 61, 63, 64, 67, 70, 72, 76, 81, 91, 93, 101, 103, 109, 111, 112, 117, 117, 120, 125, 125, 126, 126, 130, 131, 138, 139, 142, 151, 151, 152, 156, 156, 158, 159, 162, 166, 167, 171, 175, 176, 176, 176, 176, 177, 183, 184, 190, 197, 199, 204, 219, 220, 220, 223], "ζ = 1/4*": [11, 12, 21, 27, 30, 31, 31, 31, 34, 35, 37, 38, 39, 40, 42, 43, 44, 44, 46, 46, 46, 48, 49, 51, 52, 52, 53, 54, 54, 57, 60, 63, 64, 65, 72, 73, 75, 83, 87, 92, 101, 102, 106, 109, 116, 117, 119, 120, 125, 125, 126, 126, 130, 135, 135, 140, 144, 150, 150, 151, 156, 156, 158, 159, 160, 161, 171, 172, 175, 176, 176, 176, 176, 177, 182, 183, 194, 196, 199, 203, 219, 220, 220, 222], "ζ = 1/2": [21, 21, 21, 21, 31, 31, 33, 33, 36, 36, 37, 37, 40, 40, 44, 44, 44, 44, 45, 45, 47, 47, 49, 49, 52, 52, 52, 52, 55, 55, 61, 61, 65, 65, 73, 73, 80, 80, 86, 86, 101, 101, 107, 107, 117, 117, 120, 120, 125, 125, 126, 126, 132, 132, 139, 139, 148, 148, 150, 150, 156, 156, 159, 159, 159, 159, 174, 174, 175, 175, 176, 176, 176, 176, 182, 182, 196, 196, 201, 201, 219, 219, 221, 221]}, "(0, ζ, 0)": {"ζ = 0": [0, 0, 0, 27, 28, 31, 31, 31, 35, 39, 39, 39, 40, 42, 42, 43, 43, 44, 44, 44, 46, 48, 50, 51, 52, 52, 53, 54, 54, 57, 61, 63, 64, 66, 70, 71, 78, 81, 93, 95, 102, 103, 103, 109, 111, 114, 117, 117, 125, 125, 126, 126, 130, 135, 138, 139, 148, 149, 151, 151, 156, 156, 156, 158, 159, 165, 166, 175, 176, 176, 176, 176, 177, 180, 183, 184, 185, 193, 197, 204, 220, 220, 220, 221], "ζ = 1/4*": [9, 12, 14, 24, 28, 29, 31, 31, 34, 37, 38, 39, 41, 41, 41, 43, 43, 43, 45, 47, 47, 48, 50, 51, 52, 52, 53, 54, 54, 57, 60, 60, 64, 69, 71, 71, 76, 80, 94, 96, 102, 103, 104, 109, 110, 113, 118, 118, 125, 125, 126, 126, 130, 134, 138, 139, 148, 149, 150, 150, 156, 156, 157, 158, 159, 162, 169, 174, 176, 176, 176, 176, 179, 181, 183, 184, 185, 190, 199, 203, 220, 220, 220, 221], "ζ = 1/2": [18, 18, 21, 21, 27, 27, 30, 30, 33, 33, 39, 39, 40, 40, 42, 42, 43, 43, 46, 46, 48, 48, 51, 51, 52, 52, 55, 55, 56, 56, 57, 57, 67, 67, 73, 73, 77, 77, 96, 96, 102, 102, 107, 107, 111, 111, 118, 118, 125, 125, 126, 126, 131, 131, 139, 139, 149, 149, 150, 150, 156, 156, 158, 158, 159, 159, 173, 173, 176, 176, 176, 176, 181, 181, 184, 184, 186, 186, 201, 201, 220, 220, 221, 221]}, "(0, 0, ζ)": {"ζ = 0": [0, 0, 0, 27, 28, 31, 31, 31, 35, 37, 39, 39, 39, 40, 42, 42, 43, 44, 44, 46, 48, 48, 50, 51, 52, 52, 53, 54, 54, 57, 61, 63, 64, 66, 70, 71, 76, 81, 91, 93, 101, 103, 103, 109, 111, 112, 117, 117, 125, 125, 126, 130, 131, 136, 138, 139, 142, 149, 151, 151, 156, 156, 158, 159, 162, 166, 166, 171, 175, 176, 176, 176, 177, 183, 184, 185, 193, 197, 198, 204, 219, 220, 220, 221], "ζ = 1/4*": [25, 27, 30, 30, 31, 33, 38, 40, 40, 44, 44, 44, 45, 46, 47, 48, 49, 50, 51, 57, 59, 61, 61, 61, 64, 64, 64, 65, 73, 73, 73, 73, 74, 76, 77, 81, 81, 83, 83, 85, 104, 105, 107, 109, 110, 111, 114, 115, 124, 131, 131, 132, 137, 137, 138, 139, 144, 145, 151, 151, 156, 162, 162, 164, 165, 166, 167, 169, 172, 173, 176, 178, 181, 181, 182, 182, 188, 195, 197, 198, 217, 218, 218, 219], "ζ = 1/2": [35, 35, 40, 40, 43, 43, 48, 48, 49, 49, 50, 50, 50, 50, 51, 51, 52, 52, 54, 54, 55, 55, 57, 57, 61, 61, 61, 61, 72, 72, 76, 76, 83, 83, 86, 86, 91, 91, 94, 94, 106, 106, 109, 109, 116, 116, 116, 116, 127, 127, 130, 130, 142, 142, 144, 144, 154, 154, 155, 155, 160, 160, 161, 161, 165, 165, 166, 166, 175, 175, 177, 177, 178, 178, 180, 180, 190, 190, 196, 196, 218, 218, 218, 218]}}, "density_of_states": {"bin_width_cm-1": 20, "percent_of_modes": [0, 9, 21, 12, 6, 10, 8, 9, 13, 8, 5, 0]}, "mean_frequency_cm-1": 109, "mean_frequency_by_element_cm-1": {"In": 96, "Se": 126}, "debye_temperature_of_the_mean_frequency_K": 209, "widest_gap_cm-1": 13, "branch_groups": [{"branches": 80, "range_cm-1": [0, 204], "kinetic_energy_percent": {"In": 56, "Se": 44}}, {"branches": 4, "range_cm-1": [217, 223], "kinetic_energy_percent": {"In": 83, "Se": 17}}], "zero_point_energy_meV_per_atom": 20.3, "vibrational_free_energy_meV_per_atom": {"50 K": 18, "100 K": 11, "200 K": -20, "298 K": -61, "600 K": -234, "1000 K": -522}, "vibrational_entropy_J_per_K_mol_atoms": {"50 K": 9.3, "100 K": 20.8, "200 K": 36.0, "298 K": 45.5, "600 K": 62.7, "1000 K": 75.4}, "isochoric_heat_capacity_J_per_K_mol_atoms": {"50 K": 12.8, "100 K": 19.9, "200 K": 23.4, "298 K": 24.2, "600 K": 24.8, "1000 K": 24.9}, "isochoric_specific_heat_at_298_K_J_per_g_K": 0.244, "mean_on_site_force_constant_N_per_m": {"In": 87, "Se": 85}, "rms_displacement_along_one_axis_at_298_K_Å": {"In": 0.143, "Se": 0.123}, "rms_displacement_along_one_axis_at_0_K_Å": {"In": 0.047, "Se": 0.047}, "rms_displacement_by_axis_at_298_K_Å": {"In": {"a": 0.14, "b": 0.146, "c": 0.144}, "Se": {"a": 0.13, "b": 0.131, "c": 0.108}}}, "measured": ["The measured heat capacity is 25.46 J/(K·mol of atoms), at 323 K, by calorimetry (Luu et al., Journal of Electronic Materials, 2019).", "A measured heat capacity is at constant pressure, and so tends to lie above one at constant volume. It also includes any share of the spins and of the conduction electrons.", "Measured: Debye temperature 198 K (from elastic constants, ultrasonic pulse-echo).", "Measured: heat capacity 178.2 J/(mol K), or 25.46 J/(K·mol of atoms) (polycrystal, 323 K, differential scanning calorimetry).", "Measured: heat capacity 178.2 J/(mol K) (polycrystal, 323 K, differential scanning calorimetry)."], "ground_state": {"method": "r²SCAN+rVV10", "program": "dft", "energy_above_hull_meV_per_atom": 9, "magnetic_order": "none"}, "notes_on_the_results": {"notes": ["The zone's boundary is listed only where a wave doubles the cell. The softest mode there has 68% of its kinetic energy on In and 32% on Se, and moves the atoms mostly along a.", "The remaining notes are on the crystal's structure and ground state.", "In r²SCAN+rVV10, a gap as narrow as this crystal's is often half the real one, or less."]}, "run_times": {"this_property": ["r²SCAN+rVV10 single point, 115 runs: from 37 s (28 atoms, 96 k-points) to 8.1 min (56 atoms, 48 k-points) on 16 vCPUs, summing to 6.0 h.", "r²SCAN DFPT permittivity and Born charges with their ground state (28 atoms, 60 k-points, further k-points of its own for the field's response): 8.3 min on 16 vCPUs (Intel Xeon).", "phonopy, phonon spectrum and thermal properties from given force constants (28 atoms): 5 s on 4 vCPUs (AMD EPYC).", "phonopy, phonon density of states from given force constants (28 atoms): 2 s on 4 vCPUs (AMD EPYC).", "phonopy, phonon dispersion from given force constants (28 atoms): 2 s on 4 vCPUs (AMD EPYC).", "Together these used 98 vCPU-hours."]}}